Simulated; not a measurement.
{"material": "amorphous Ge₂₇Te₃₈Se₃₅", "nominal_atomic_percent": {"Ge": 27.0, "Se": 35.0, "Te": 38.0}, "how_its_cells_were_made": "A learned potential (a NEP) cooled 6 melts of about 100 atoms (starting temperature 1200 K) at 0.7 K/ps, under 0.3 GPa, and another, PET-MAD, annealed them. VASP, in r²SCAN+rVV10 without spin, then relaxed each glass's atoms and volume at 0 K. The melts were cooled under a load, which was chosen to bring six trial glasses near their measured densities. So fast a quench leaves more disorder than a real glass has, and the composition may really crystallise or unmix.", "cells": 6, "density": {"method": "The volume that VASP's r²SCAN+rVV10 gave after the learned potential's quench.", "known_error": "It was about 4% under the measured density in 32 chalcogenide glasses and films.", "g_per_cm3": 4.88}, "thermal_conductivity": {"method": "Calculated by the harmonic theory of Allen and Feldman, in r²SCAN+rVV10 without spin, by our plane-wave PAW DFT code. That relaxed each cell's atoms again at its volume, to 0.003 eV/Å, and found its force constants by perturbation theory, at 300 eV and Γ. They were interpolated to 4×4×4 wavevectors, with the long-ranged forces of the Born charges. Those forces are left out in cell 3, where the filled and empty levels at that k-point, which may be a defect's, lie within 0.5 eV, and the levels there are smeared by 0.05 eV. A mode's diffusivity sums its couplings to the others by the heat flux, and we gave that sum's delta function a Gaussian's standard deviation of 0.33 to 0.34 meV, which is four spacings of the lower half of the modes. The modes have Bose–Einstein statistics, and the structure is frozen at every temperature. Anharmonicity, the long free paths of sound waves, any electrons' heat and a film's interfaces are left out.", "known_error": "It usually reads low, and it failed its check on changes. For about 35 chalcogenide glasses and films at room temperature, it gave a median of about 0.75 of the measured value, and 0.6 to 1.15 for eight in ten. Most bulk selenides read about 0.7, as did Ge₂Sb₂Te₅, the best-measured film, while one laboratory's films and two Te-rich glasses mostly read high. It followed the changes among bulk Ge–Ga–Se glasses, but among like tellurides it did worse than assuming none. Other temperatures are unchecked, and many such glasses soften or crystallise below 600 K.", "numerical_tests": "In tests on about ten chalcogenide cells, another k-point moved the value at 300 K by up to 4%, and the recommended 500 eV by about 1% at most. Leaving out the Born charges' forces lowered it by 2 to 6%. VASP's force constants, with our own sum, gave 7% more in one cell. Twice the atoms moved GeSe₂'s by −1 ± 3%.", "at_300_k_w_per_m_k": 0.127, "its_standard_error_over_the_cells": 0.003, "by_cell_at_300_k_w_per_m_k": {"1": 0.123, "2": 0.121, "3": 0.126, "4": 0.138, "5": 0.122, "6": 0.131}, "thermal_diffusivity_at_300_k_mm2_per_s": 0.104, "by_temperature_w_per_m_k": {"100 K": 0.118, "150 K": 0.123, "200 K": 0.125, "250 K": 0.126, "300 K": 0.127, "400 K": 0.127, "500 K": 0.128, "600 K": 0.128}}, "minimum_thermal_conductivity": {"method": "Cahill and Pohl's formula, for comparison, with the speeds of sound from Voigt's averages of VASP's r²SCAN+rVV10 elastic constants. For those a learned potential proposed how the ions follow a strain.", "known_error": "It reads high. For about 35 chalcogenides, the value at 300 K was a median 1.3 times the measured one, and 1.1 to 2.1 for eight in ten. Such cells' Young's moduli average about 14% under the measured ones, so the speeds are probably a little low.", "longitudinal_and_transverse_speeds_km_per_s": [2.22, 1.22], "at_300_k_w_per_m_k": 0.25, "at_high_temperature_w_per_m_k": 0.25}, "thermodynamics": {"method": "Our harmonic sums over the same r²SCAN+rVV10 modes of our DFT code, at constant volume.", "known_error": "They weren't checked against measurements. They leave out anharmonicity, expansion, the glass transition and the configurational entropy.", "heat_capacity_j_per_g_k": {"100 K": 0.192, "150 K": 0.222, "200 K": 0.237, "250 K": 0.245, "300 K": 0.249, "400 K": 0.254, "500 K": 0.256, "600 K": 0.258}, "vibrational_entropy_at_300_k_j_per_k_and_mole_of_atoms": 44.1, "zero_point_energy_mev_per_atom": 23.9}, "vibrations": {"method": "Our sums over the same harmonic r²SCAN+rVV10 modes and Allen–Feldman diffusivities of our DFT code, with the cells pooled. A participation ratio is 1 where all atoms share a mode's energy equally.", "known_error": "They weren't checked against measurements. In four cells of various glasses, VASP's wavenumbers agreed within about 5 cm⁻¹ (root mean square). So small a cell describes the lowest band poorly, and overstates a localised mode's participation ratio.", "columns": ["per cent of the modes", "their mean diffusivity in mm²/s", "per cent of the conductivity at 300 K", "their mean participation ratio at Γ", "per cent of the infrared intensity at Γ, by the Born charges of cells 1, 2, 4, 5 and 6"], "by_wavenumber_per_cm": {"0 to 20": [3.1, 0.431, 13.3, 0.35, 0.3], "20 to 40": [10.2, 0.262, 26.8, 0.42, 2.3], "40 to 60": [12.9, 0.184, 23.6, 0.43, 2.9], "60 to 80": [12.9, 0.13, 16.6, 0.42, 4.9], "80 to 100": [11.2, 0.09, 10.0, 0.38, 5.3], "100 to 120": [5.9, 0.054, 3.1, 0.27, 3.8], "120 to 140": [3.8, 0.028, 1.0, 0.17, 3.9], "140 to 160": [4.8, 0.014, 0.6, 0.1, 4.6], "160 to 180": [6.9, 0.019, 1.2, 0.12, 5.8], "180 to 200": [3.9, 0.011, 0.4, 0.08, 5.9], "200 to 220": [4.2, 0.011, 0.4, 0.07, 7.6], "220 to 240": [4.4, 0.014, 0.5, 0.08, 13.3], "240 to 260": [5.4, 0.021, 1.0, 0.11, 18.3], "260 to 280": [4.7, 0.019, 0.8, 0.1, 10.6], "280 to 300": [4.2, 0.012, 0.4, 0.09, 7.3], "300 to 320": [1.4, 0.007, 0.1, 0.06, 3.0], "320 to 340": [0.1, 0.006, 0.0, 0.08, 0.3]}}, "dielectric_response": {"method": "Perturbation theory in r²SCAN+rVV10 by our DFT code, on one shifted k-point, with the ions' part from the harmonic modes at Γ. One soft mode can dominate that part in a cell, so these are medians over cells 1, 2, 4, 5 and 6.", "known_error": "These weren't checked against measurements, and defect levels in a quenched cell's gap can inflate them. In 99 chalcogenide cells the electronic constant was a median 6% above that of a method in VASP, and the static one 9%. In cells 1, 2, 4, 5 and 6, the program warned that the k-points may be too few for this response.", "electronic_dielectric_constant": 10.4, "static_dielectric_constant": 16.3, "mean_born_charges_e": {"Ge": 2.29, "Se": -1.48, "Te": -0.29}}, "run_times": ["r²SCAN+rVV10 relaxation, perturbation theory with a field and Allen–Feldman sums in our DFT code, 5 runs (100 atoms): 1,288 to 2,955 s each on 16 vCPUs (AMD EPYC).", "r²SCAN+rVV10 relaxation, perturbation theory and Allen–Feldman sums in our DFT code (100 atoms): 2,583 s on 16 vCPUs (AMD EPYC)."]}